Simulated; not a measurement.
{"series": "Ions by the loss of O from W(O)Meₙ, in the gas", "what_changes": "the number of Me ligands, n", "about": "These values are gathered from the members' own records, and the series may have further members that aren't given here. A pair of members is compared in the methods that have both. The methods disagree on it if two put it in opposite orders, each by more than any stated margin, and it's otherwise too close to tell if one is within that margin. Signs are counted likewise. A percentage is null where the mean size is within the margin. Agreement between methods doesn't show that they're right.", "quantities": [{"quantity": "the threshold at 0 K of dissociative attachment, with the electron on what is lost, in eV", "methods_and_checks": ["A threshold is the least energy that an electron has to bring for the parts at rest, with no barrier or resonance calculated, and a negative one means that the step gives out energy. Single points in PySCF, in a triple-zeta basis with diffuse functions (quadruple zeta for CCSD(T)), on ωB97X-D3(BJ) structures, with a shared spin–orbit shift and, unless the value is vertical, zero-point energy. A member may never have been made. Each ion has the lowest form that any start reached. Other isomers weren't searched for, and may lie lower. Thresholds of attachment aren't checked against measurements."], "members": [{"member": "e⁻ + WO → W + O⁻", "note": "The methods disagree on the spin of WO: the singlet is lower in r²SCAN-D4, by up to 0.03 eV. The relaxed WO is taken as the triplet in every method. CCSD(T) is unsure, since its triples move it by 0.64 eV for this value. Its own record has more doubts.", "ωB97M-V": 5.84, "PBE0-D3(BJ)": 5.44, "r²SCAN-D4": 5.44, "B2GP-PLYP-D3(BJ)": 6.26, "CCSD(T)": 6.01}, {"member": "e⁻ + W(O)Me → WMe + O⁻", "ωB97M-V": 5.8, "PBE0-D3(BJ)": 5.71, "r²SCAN-D4": 5.89, "B2GP-PLYP-D3(BJ)": 6.14, "CCSD(T)": 5.95}, {"member": "e⁻ + W(O)Me2 → WMe2 + O⁻", "note": "The singlet of W(O)Me2 lies too close to its triplet to be sure of its spin.", "ωB97M-V": 6.15, "PBE0-D3(BJ)": 6.09, "r²SCAN-D4": 6.24, "B2GP-PLYP-D3(BJ)": 6.49, "CCSD(T)": 6.32}], "agreement": {"margin": 0.05, "all methods": {"on_each_member's_sign": {"agree": 3, "disagree": 0}, "on_each_pair's_order": {"agree": 2, "disagree": 1}}, "PBE0-D3(BJ) against ωB97M-V": {"on_each_member's_sign": {"agree": 3, "disagree": 0}, "on_each_pair's_order": {"agree": 2, "disagree": 0, "too_close_to_tell": 1}, "mean_difference": -0.183, "mean_absolute_difference_as_percent_of_the_mean_size": 3.1, "mean_absolute_difference_in_changes_between_members_as_percent_of_their_mean_size": 97.1}, "r²SCAN-D4 against ωB97M-V": {"on_each_member's_sign": {"agree": 3, "disagree": 0}, "on_each_pair's_order": {"agree": 2, "disagree": 0, "too_close_to_tell": 1}, "mean_difference": -0.0733, "mean_absolute_difference_as_percent_of_the_mean_size": 3.3, "mean_absolute_difference_in_changes_between_members_as_percent_of_their_mean_size": 140.0}, "B2GP-PLYP-D3(BJ) against ωB97M-V": {"on_each_member's_sign": {"agree": 3, "disagree": 0}, "on_each_pair's_order": {"agree": 2, "disagree": 0, "too_close_to_tell": 1}, "mean_difference": 0.367, "mean_absolute_difference_as_percent_of_the_mean_size": 6.2, "mean_absolute_difference_in_changes_between_members_as_percent_of_their_mean_size": 22.9}, "CCSD(T) against ωB97M-V": {"on_each_member's_sign": {"agree": 3, "disagree": 0}, "on_each_pair's_order": {"agree": 2, "disagree": 0, "too_close_to_tell": 1}, "mean_difference": 0.163, "mean_absolute_difference_as_percent_of_the_mean_size": 2.8, "mean_absolute_difference_in_changes_between_members_as_percent_of_their_mean_size": 5.7}}}, {"quantity": "the threshold at 0 K of dissociative ionisation, in eV", "methods_and_checks": ["A threshold is the least energy that an electron has to bring for the parts at rest, with no barrier or resonance calculated, and a negative one means that the step gives out energy. Single points in PySCF, in a triple-zeta basis with diffuse functions (quadruple zeta for CCSD(T)), on ωB97X-D3(BJ) structures, with a shared spin–orbit shift and, unless the value is vertical, zero-point energy. A member may never have been made. Each ion has the lowest form that any start reached. Other isomers weren't searched for, and may lie lower. The check that follows covers only the members that are marked as within it. On 16 measured thresholds of dissociative ionisation (of halomethanes, three hydrides and three carbonyls), ωB97M-V is off by a mean of 0.25 eV (2.1%), which passes the limit of 3% that was set beforehand, as do its trends."], "members": [{"member": "e⁻ + WO → W⁺ + O + 2 e⁻", "note": "The methods disagree on the spin of WO: the singlet is lower in r²SCAN-D4, by up to 0.03 eV. The relaxed WO is taken as the triplet in every method. CCSD(T) is unsure, since its triples move it by 0.89 eV for this value. Its own record has more doubts.", "ωB97M-V": 14.89, "PBE0-D3(BJ)": 14.62, "r²SCAN-D4": 14.85, "B2GP-PLYP-D3(BJ)": 15.16, "CCSD(T)": 15.04}, {"member": "e⁻ + W(O)Me → WMe⁺ + O + 2 e⁻", "ωB97M-V": 14.56, "PBE0-D3(BJ)": 14.46, "r²SCAN-D4": 14.78, "B2GP-PLYP-D3(BJ)": 14.76, "CCSD(T)": 14.68}], "agreement": {"margin": 0.05, "all methods": {"on_each_member's_sign": {"agree": 2, "disagree": 0}, "on_each_pair's_order": {"agree": 1, "disagree": 0}}, "PBE0-D3(BJ) against ωB97M-V": {"on_each_member's_sign": {"agree": 2, "disagree": 0}, "on_each_pair's_order": {"agree": 1, "disagree": 0}, "mean_difference": -0.185, "mean_absolute_difference_as_percent_of_the_mean_size": 1.3, "mean_absolute_difference_in_changes_between_members_as_percent_of_their_mean_size": 51.5}, "r²SCAN-D4 against ωB97M-V": {"on_each_member's_sign": {"agree": 2, "disagree": 0}, "on_each_pair's_order": {"agree": 1, "disagree": 0}, "mean_difference": 0.09, "mean_absolute_difference_as_percent_of_the_mean_size": 0.9, "mean_absolute_difference_in_changes_between_members_as_percent_of_their_mean_size": 78.8}, "B2GP-PLYP-D3(BJ) against ωB97M-V": {"on_each_member's_sign": {"agree": 2, "disagree": 0}, "on_each_pair's_order": {"agree": 1, "disagree": 0}, "mean_difference": 0.235, "mean_absolute_difference_as_percent_of_the_mean_size": 1.6, "mean_absolute_difference_in_changes_between_members_as_percent_of_their_mean_size": 21.2}, "CCSD(T) against ωB97M-V": {"on_each_member's_sign": {"agree": 2, "disagree": 0}, "on_each_pair's_order": {"agree": 1, "disagree": 0}, "mean_difference": 0.135, "mean_absolute_difference_as_percent_of_the_mean_size": 0.9, "mean_absolute_difference_in_changes_between_members_as_percent_of_their_mean_size": 9.1}}}, {"quantity": "the threshold at 0 K of dissociative attachment, with the electron on what remains, in eV", "methods_and_checks": ["A threshold is the least energy that an electron has to bring for the parts at rest, with no barrier or resonance calculated, and a negative one means that the step gives out energy. Single points in PySCF, in a triple-zeta basis with diffuse functions (quadruple zeta for CCSD(T)), on ωB97X-D3(BJ) structures, with a shared spin–orbit shift and, unless the value is vertical, zero-point energy. A member may never have been made. Each ion has the lowest form that any start reached. Other isomers weren't searched for, and may lie lower. Thresholds of attachment aren't checked against measurements."], "members": [{"member": "e⁻ + WO → W⁻ + O", "note": "The methods disagree on the spin of WO: the singlet is lower in r²SCAN-D4, by up to 0.03 eV. The relaxed WO is taken as the triplet in every method. The spin–orbit shift, which is only rough for a transition metal's ions, is 0.15 eV for this value.", "ωB97M-V": 6.25, "PBE0-D3(BJ)": 6.05, "r²SCAN-D4": 6.23, "B2GP-PLYP-D3(BJ)": 6.62, "CCSD(T)": 6.31}, {"member": "e⁻ + W(O)Me → WMe⁻ + O", "ωB97M-V": 6.35, "PBE0-D3(BJ)": 6.45, "r²SCAN-D4": 6.77, "B2GP-PLYP-D3(BJ)": 6.74, "CCSD(T)": 6.4}], "agreement": {"margin": 0.05, "all methods": {"on_each_member's_sign": {"agree": 2, "disagree": 0}, "on_each_pair's_order": {"agree": 1, "disagree": 0}}, "PBE0-D3(BJ) against ωB97M-V": {"on_each_member's_sign": {"agree": 2, "disagree": 0}, "on_each_pair's_order": {"agree": 1, "disagree": 0}, "mean_difference": -0.05, "mean_absolute_difference_as_percent_of_the_mean_size": 2.4, "mean_absolute_difference_in_changes_between_members_as_percent_of_their_mean_size": 300.0}, "r²SCAN-D4 against ωB97M-V": {"on_each_member's_sign": {"agree": 2, "disagree": 0}, "on_each_pair's_order": {"agree": 1, "disagree": 0}, "mean_difference": 0.2, "mean_absolute_difference_as_percent_of_the_mean_size": 3.5, "mean_absolute_difference_in_changes_between_members_as_percent_of_their_mean_size": 440.0}, "B2GP-PLYP-D3(BJ) against ωB97M-V": {"on_each_member's_sign": {"agree": 2, "disagree": 0}, "on_each_pair's_order": {"agree": 1, "disagree": 0}, "mean_difference": 0.38, "mean_absolute_difference_as_percent_of_the_mean_size": 6.0, "mean_absolute_difference_in_changes_between_members_as_percent_of_their_mean_size": 20.0}, "CCSD(T) against ωB97M-V": {"on_each_member's_sign": {"agree": 2, "disagree": 0}, "on_each_pair's_order": {"agree": 1, "disagree": 0}, "mean_difference": 0.055, "mean_absolute_difference_as_percent_of_the_mean_size": 0.9, "mean_absolute_difference_in_changes_between_members_as_percent_of_their_mean_size": 10.0}}}]}